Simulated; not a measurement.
{"formula": "Na4CuPt3O8", "space_group": "C2/m", "property": "refractive index and optical absorption", "method": {"name": "r²SCAN by independent particles, moved to HSE06's gap, without excitons, local fields, phonons or spin–orbit coupling", "program": "dft", "known_error": "We have no test on magnets, and in our tests on 54 other crystals with direct gaps over 1.2 eV, it missed the refractive index measured below the gap by 3% on average."}, "notes": ["Spin–orbit coupling, which is left out, narrows the band gap by an estimated 0.08 eV, and may move the onsets by as much.", "The onsets share the error of HSE06's gap. In our tests on nine magnetic oxides of copper, HSE06's gap was always wider than the measured one, by 1.4 eV on average.", "The remaining notes are on the crystal's structure and ground state.", "r²SCAN binds monovalent Cu in oxides too weakly against divalent Cu and the metal, by about 0.1 eV for each Cu atom in our test against measurement. So it makes Cu₂O unstable against CuO and Cu, though the real one is stable.", "r²SCAN can choose the wrong magnetic order, or give one to a crystal that really has none."], "caution": "Some of these results are doubtful; see the notes after them.", "values": {"refractive_index_at_long_wavelengths": 2.24, "electronic_permittivity": 5.01, "refractive_index_at_589_nm": 2.37, "refractive_index_at_589_nm_by_polarisation": {"at 28° from a": 2.07, "along b": 2.44, "at 55° from c": 2.56}, "birefringence_at_long_wavelengths": 0.364, "birefringence_at_589_nm": 0.494, "abbe_number": null, "onset_of_direct_absorption_at_1_per_μm_eV": 2.78, "onset_above_band_gap_eV": 0.1, "onset_of_direct_absorption_at_10_per_μm_eV": 2.93, "direct_absorption_at_589_nm_per_μm": 0, "efficiency_of_an_ideal_solar_cell_0.5_μm_thick_by_direct_absorption_percent": 7.5}, "structure": {"cell": {"a": 11.705, "b": 6.067, "c": 5.981, "beta": 116.91}, "sites": [["Na", "2a", 0, 0, 0], ["Na", "2b", 0, 0.5, 0], ["Na", "4f", 0.25, 0.25, 0.5], ["Cu", "2c", 0, 0, 0.5], ["Pt", "2d", 0, 0.5, 0.5], ["Pt", "4e", 0.25, 0.25, 0], ["O", "4i", 0.2128, 0, 0.1828], ["O", "4i", 0.2794, 0, 0.8073], ["O", "8j", 0.0596, 0.2441, 0.7461]], "relaxed_in": "r²SCAN", "starting_structure": "a calculated one from the Alexandria database"}, "ground_state": {"method": "r²SCAN", "program": "dft", "energy_above_hull_meV_per_atom": 43, "magnetic_order": "antiferromagnetic"}, "notes_on_the_results": {"notes": ["Every transition is moved up by 1.76 eV, which makes the least direct gap 2.70 eV, as in HSE06. The band gap in HSE06 is 2.67 eV, and without phonons nothing is absorbed between the two. The calculated cell, of 32 atoms, is nearly 4 copies of a smaller one, whose bands it folds together, so the least direct gap here may be an indirect gap of that smaller cell.", "The transition across r²SCAN's least direct gap is forbidden or nearly so: its Kane energy 2|p|²/m is under 0.01 eV. No transition at that point up to 3.0 eV higher has a mean Kane energy of 1 eV.", "Some polarisation reaches 1 per μm at 2.76 eV, and at 3.00 eV all of them do, a spread of 0.24 eV. The first polarisation lies at 48° from c and the last at 23° from a, 86° apart.", "Up to 10 eV, the mean ε₂, smoothed by 0.1 eV, has peaks of 2.7 at 3.1 eV, 5.0 at 4.9 eV, 6.1 at 7.1 eV and 5.8 at 8.3 eV.", "The mean index rises by 0.1537 from 656 to 486 nm, for an Abbe number of 8.9, which doesn't count, since the crystal absorbs at or near those wavelengths.", "Sunlight (AM1.5G) offers 4.3 mA/cm² above the band gap of 2.67 eV, of which a film 500 nm thick on a mirror, with no reflection at its front, absorbs 3.4. With only the radiative loss of a perfect absorber with that gap, a film's efficiency would be 7.5%. That is as uncertain as the absorption near the edge.", "The shift exceeds the gap that it corrects, so the strength of the absorption near the edge is uncertain. Where that absorption is strong, the index is uncertain too, even at long wavelengths. In a magnet one shift for all transitions is crude, and those within an ion's own shell, which colour many such crystals, are missing. If p, d or f levels of Pt form a band edge, spin–orbit coupling mixes them, which can brighten a weak or forbidden transition, though not one that parity forbids, and can shrink the spread between polarisations.", "The remaining notes are on the crystal's structure and ground state.", "Without a U, the gap in r²SCAN of a compound with moments on an open d shell can be several times too narrow."]}, "run_times": {"this_property": ["HSE06 single point with band energies (32 atoms, 24 k-points, bands at 5 k-points, spin-polarised): 3.1 min on 16 vCPUs (Intel Xeon).", "r²SCAN single point with independent-particle optics (32 atoms, 120 k-points, 273 bands, k·p interpolation between the k-points, spin-polarised): 5.8 min on 16 vCPUs (Intel Xeon).", "r²SCAN single point with independent-particle optics (32 atoms, 120 k-points, 1 k-point for the optics, 70 empty bands, spin-polarised): 79 s on 16 vCPUs (Intel Xeon).", "Together these used 2.7 vCPU-hours."]}}